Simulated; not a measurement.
{"formula": "La5Zn4Sn", "space_group": "P4/mmm", "property": "a calculation that gave no result", "of": {"calculation": "magnetocrystalline anisotropy", "settings": {"functional": "r2SCAN", "self-consistent": false}}, "method": {"name": "magnetocrystalline anisotropy, for the crystal as relaxed in r²SCAN", "program": "dft"}, "caution": "The crystal's structure or ground state is in some doubt; see the notes after the results.", "structure": {"cell": {"a": 3.761, "c": 19.315}, "sites": [["La", "1a", 0, 0, 0], ["La", "2g", 0, 0, 0.1937], ["La", "2g", 0, 0, 0.3884], ["Zn", "2h", 0.5, 0.5, 0.0985], ["Zn", "2h", 0.5, 0.5, 0.2868], ["Sn", "1d", 0.5, 0.5, 0.5]], "relaxed_in": "r²SCAN", "starting_structure": "a calculated one from the Alexandria database"}, "ground_state": {"method": "r²SCAN", "program": "dft", "energy_above_hull_meV_per_atom": 54, "magnetic_order": "ferrimagnetic", "kind_of_order_is_decided_in_this_method": false}, "notes_on_the_results": {"notes": ["The anisotropy is not settled, since the spins' response to spin–orbit coupling could not be solved.", "The remaining notes are on the crystal's structure and ground state.", "The magnetic order is undecided, since the lowest states are too close to rank with confidence. DFT often gives a metal weak moments that the real one lacks, so this one's may not be real."]}, "run_times": {"this_calculation": ["r²SCAN single point with force-theorem magnetic anisotropy, stopped by an error (10 atoms, 162 k-points, spin-polarised): 47 s on 16 vCPUs (AMD EPYC)."]}}